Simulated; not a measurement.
{"formula": "Ca2Ge0.625Si0.375O4", "space_group": "Pnma", "property": "random alloy", "of": {"alloy": "Ca2Ge1-xSixO4", "x": 0.375}, "method": {"name": "r²SCAN on a special quasirandom cell of 112 atoms, at 0 K and without the entropy of mixing; the gap is HSE06's without spin–orbit coupling, self-consistent on one k-point, plus what a dense mesh adds in the end members, and with degenerate band edges averaged", "program": "The DFT code, and icet 4.0 for the arrangement", "known_error": "In our tests on crystals other than halides to which it gave 4 to 6 eV, HSE06 missed 14 measured band gaps by 0.4 eV on average, nearly always too narrow, and 28 edges of absorption by as much, either way; in 15 alloys, mostly of tetrahedral semiconductors, its bowing was 0.2 eV off on average."}, "notes": ["In our tests two codes' mixing energies differed by up to 1.3 meV per atom, which here would be 0.04 eV in the interaction parameter.", "The distances are means over each shared site's 4 nearest atoms.", "Coordinates of k are in the reciprocal axes of the conventional cell."], "structure": {"cell": {"a": 11.323, "b": 6.765, "c": 5.177}, "sites": [["Ca", "4a", 0, 0, 0], ["Ca", "4c", 0.22, 0.25, 0.4916], [{"Ge": 0.625, "Si": 0.375}, "4c", 0.4039, 0.25, 0.929], ["O", "4c", 0.0436, 0.25, 0.709], ["O", "4c", 0.4073, 0.25, 0.2572], ["O", "8d", 0.1631, 0.5482, 0.2884]], "relaxed_in": "r²SCAN", "starting_structure": "one between the relaxed Ca2GeO4 and Ca2SiO4, both begun in the structure of Ca2GeO4, which is a measured one from the Crystallography Open Database"}, "values": {"band_gap_eV": 5.56, "band_gap_with_spin_orbit_eV": 5.56, "gap_type": "indirect", "valence_top_at": "zone-boundary point k = (0, 0, 0.5)", "conduction_bottom_at": "Γ", "least_direct_gap_eV": 5.77, "bowing_at_this_x_eV": 0.33, "end_members_gaps_in_this_structure_eV": {"Ca2GeO4": 5.46, "Ca2SiO4": 5.94}, "mixing_energy_meV_per_atom": 1.6, "interaction_parameter_eV_per_shared_site": 0.047, "formation_energy_eV_per_atom": -2.998, "density_g_per_cm3": 3.35, "volume_Å3_per_atom": 14.16, "volume_above_vegards_law_percent": 0.0, "mean_nearest_neighbour_distances_Å": {"Ge–O": 1.77, "Si–O": 1.65}}, "ground_state": {"method": "r²SCAN", "program": "dft", "energy_above_hull_meV_per_atom": 2}, "notes_on_the_results": {"notes": ["The structure is the supercell's average, in Ca2GeO4's symmetry, and the atoms lie up to 0.10 Å from its sites. A learned potential took the relaxation's first steps, and DFT finished it.", "The formation energy is relative to fcc Ca, diamond Si, diamond Ge and O₂ molecules."]}, "run_times": {"this_property": ["r²SCAN single point, 2 runs (28 atoms): 15 s (24 k-points, spin-polarised) and 32 s (108 k-points) on 4 vCPUs.", "r²SCAN relaxation (28 atoms, 24 k-points, 4 steps): 16 s on 4 vCPUs (AMD EPYC 9R45).", "r²SCAN single point with band energies, 2 runs (28 atoms, 24 k-points): 6 s (bands at 16 k-points) and 9 s (bands at 52 k-points) on 16 vCPUs (AMD EPYC).", "The learned potential PET-MAD, first guess at the structure, which DFT may not use (28 atoms): 14 s on 4 vCPUs (AMD EPYC).", "r²SCAN single point, 3 runs (28 atoms): from 12 s (24 k-points, spin-polarised) to 26 s (32 k-points) on 4 vCPUs (AMD EPYC), summing to 61 s.", "r²SCAN single point (28 atoms, 108 k-points): 10 s on 16 vCPUs (AMD EPYC).", "r²SCAN relaxation, 2 runs (4 steps): 8 s (28 atoms, 24 k-points) and 59 s (112 atoms, 2×2×2 k-mesh) on 16 vCPUs (AMD EPYC).", "r²SCAN single point with band energies, 3 runs: from 9 s (28 atoms, 24 k-points, bands at 25 k-points) to 22 s (112 atoms, 1 k-point, bands at 3 k-points) on 16 vCPUs (AMD EPYC), summing to 45 s.", "r²SCAN single point with band energies, 2 runs (28 atoms, 4 k-points, bands at 3 k-points): 13 s each on 4 vCPUs (AMD EPYC).", "The learned potential PET-MAD, relaxations of the shaken end members, with the choice of their supercell (112 atoms): 67 s on 4 vCPUs (AMD EPYC).", "HSE06 single point with band energies, 4 runs (28 atoms, bands at 3 k-points): from 23 s (18 k-points) to 37 s (4 k-points) on 16 vCPUs (AMD EPYC), summing to 1.9 min.", "icet and the learned potential PET-MAD, search for a special quasirandom structure, and its relaxation to start DFT from (112 atoms): 55 s on 4 vCPUs (AMD EPYC).", "r²SCAN+SOC single point with band energies, 2 runs (28 atoms, 4 k-points, bands at 3 k-points): 13 to 15 s each on 16 vCPUs (AMD EPYC).", "HSE06 single point with unfolded bands (112 atoms, 1 k-point, bands at 3 k-points): 27 min on 16 vCPUs (AMD EPYC).", "Together these used 8.6 vCPU-hours.", "Its runs, timed or not, include those on its pure end members."]}}